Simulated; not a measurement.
{"formula": "Mg8PbBi6", "space_group": "R-3", "property": "orbital make-up of the electronic states", "method": {"name": "r²SCAN+rVV10, with Löwdin's projections of the states", "program": "our DFT code", "known_error": "In our tests on 61 crystals, our DFT code and VASP agreed within 0.05 eV on a centre and 1 point on a share nine times in ten, but another choice of orbitals often changes a share by 10 to 60% of itself, and typically moves a centre by 0.1 eV, or by 0.3 for an early metal's d and 0.7 for a metal's p."}, "notes": ["Our DFT code projects the states on free atoms' orbitals, made orthogonal by Löwdin's method, and our own script averages over energy, so counts and shares are approximate.", "A shell's centre is the mean energy of the middle 80% of its filled states, over all its element's atoms, and its marks are the means around their 10% and 90% points. Its count includes its share of the bonds, so a formally empty shell has one too.", "Energies are from the valence-band top, and states are counted down to −17 eV. A shell may have gaps between its marks, so its centre is a mean and needn't be a level. Weight in a distant band can pull a mark far out, and the centre too.", "The shares of the highest filled and the lowest empty state are means over any states that are degenerate with them. Those within 0.3 eV can differ, since a flatter band nearby can outweigh that state.", "These states are calculated without spin–orbit coupling, which would split Bi 6p and Pb 6p, and could mix or swap the make-up of the band edges.", "The remaining notes are on the crystal's structure and ground state.", "The ground state's two gaps alone don't show whether spin–orbit coupling has inverted the bands.", "Without spin–orbit coupling, the gap in r²SCAN+rVV10 of a compound of Pb, Bi or Po can be far wider than the real one, as it is in PbTe and Bi₂Te₃.", "With spin–orbit coupling a gap in r²SCAN+rVV10 is usually too narrow, unless the bands are inverted, so it needn't be nearer the real one than the gap without."], "caution": "Some of these results are doubtful; see the notes after them.", "structure": {"cell": {"a": 8.132, "c": 22.453}, "sites": [["Mg", "6c", 0, 0, 0.3345], ["Mg", "18f", 0.0061, 0.3223, 0.1241], ["Pb", "3a", 0, 0, 0], ["Bi", "18f", 0.005, 0.3507, 0.9237]], "relaxed_in": "r²SCAN+rVV10", "starting_structure": "a calculated one from the Alexandria database"}, "values": {"filled_shells": {"Pb 6s": {"electrons_per_atom": 1.9, "centre_eV": -8.0, "lower_mark_eV": -10.8, "upper_mark_eV": -2.1}, "Pb 6p": {"electrons_per_atom": 2.0, "centre_eV": null, "lower_mark_eV": null, "upper_mark_eV": -1.4}, "Bi 6s": {"electrons_per_atom": 1.8, "centre_eV": -10.83, "lower_mark_eV": -11.4, "upper_mark_eV": -8.1}, "Bi 6p": {"electrons_per_atom": 4.7, "centre_eV": -2.25, "lower_mark_eV": -4.3, "upper_mark_eV": -0.7}}, "shares_within_0.3_eV_of_the_valence_band_top_percent": {"Bi 6p": 93, "Pb 6p": 1, "Bi 6s": 1, "the rest": 5}, "shares_within_0.3_eV_of_the_conduction_band_bottom_percent": {"Pb 6p": 16, "Bi 6p": 11, "Bi 6s": 5, "the rest": 68}, "shares_of_the_highest_filled_state_percent": {"Bi 6p": 94, "Pb 6p": 2, "the rest": 4}, "shares_of_the_lowest_empty_state_percent": {"Pb 6p": 24, "Bi 6p": 7, "Bi 6s": 6, "the rest": 63}}, "ground_state": {"method": "r²SCAN+rVV10", "program": "our DFT code", "energy_above_hull_meV_per_atom": 1, "magnetic_order": "none"}, "notes_on_the_results": {"notes": ["Part of Pb 6p lies far down, among the s bands, which pull its lower mark down to −10.1 eV, and can pull its centre too, which comes out at −3.53 eV, so neither is given as a value.", "The rest of the states lies in shells that aren't named, such as most elements' outer s, or in no orbital, as between the atoms. At the conduction-band bottom it is so large that the named shells are a poor description. Most metals' empty p shells aren't projected on, so their neighbours' counts and shares take in part of that weight."]}, "run_times": {"this_property": ["Our DFT code, r²SCAN+rVV10 single point with density of states (15 atoms, 5×5×5 k-mesh, 9×9×9 k-mesh for the density of states): 49 s on 16 vCPUs (Intel Xeon)."]}}